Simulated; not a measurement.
{"formula": "Mg(ClO4)2", "space_group": "P2_1/c", "property": "surface energy and band edges", "of": {"face": "(0 0 1)", "termination": "half a plane of Cl, with 2 O at 0.26 Å beneath it as cut"}, "method": {"name": "r²SCAN on a slab, with HSE06 for the band edges that are marked so", "program": "dft"}, "notes": ["The cut leaves half of one plane on each side, and a face that ends in a whole plane can have very different values.", "The cut breaks 9.7 Cl–O (1.41 to 1.45 Å) bonds per nm², for the two new faces together.", "The slab is bare and stoichiometric. A learned potential (PET-OMat) chose its cut and starting positions, from which r²SCAN relaxed it, with its middle held.", "The remaining notes are on the crystal's structure and ground state.", "The gap in r²SCAN is typically 20 to 30% too narrow, by our tests."], "caution": "Some of these results are doubtful; see the notes after them.", "values": {"surface_energy_J_per_m2": null, "ionisation_energy_eV": null, "electron_affinity_eV": null}, "structure": {"cell": {"a": 4.874, "b": 8.482, "c": 7.865, "beta": 119.54}, "sites": [["Mg", "2a", 0, 0, 0], ["Cl", "4e", 0.308, 0.1705, 0.7491], ["O", "4e", 0.0621, 0.1199, 0.7906], ["O", "4e", 0.2765, 0.1606, 0.2158], ["O", "4e", 0.2882, 0.09, 0.5865], ["O", "4e", 0.388, 0.6441, 0.5749]], "relaxed_in": "r²SCAN", "starting_structure": "a measured one from the Crystallography Open Database", "slab": {"atoms": 66, "thickness_A": 20.5, "surface_cell": {"a": 4.87, "b": 8.48, "gamma": 90.0}}}, "ground_state": {"method": "r²SCAN", "program": "dft", "energy_above_hull_meV_per_atom": 83, "magnetic_order": "none"}, "notes_on_the_results": {"notes": ["Relaxing forms new O–O bonds of 1.25 Å, as in O₂ or its anion, but the run has none of the spin that those have. So its figures are unreliable, and none is given as a value."], "on_the_method": {"known_error": "None applies, since it gives no value."}}, "run_times": {"this_property": ["The learned potential PET-OMat, first guess at the structure, which DFT may not use (22 atoms): 10 s on 4 vCPUs (AMD EPYC).", "The learned potential PET-OMat, screening and relaxations of candidate slabs, 3 runs (at most 128 atoms): from 2.1 min (1 face) to 11 min (12 faces) on 16 vCPUs (AMD EPYC), summing to 18 min.", "r²SCAN relaxation in a fixed cell, 12 runs (cell with vacuum): from 20 s (44 atoms, 12 k-points, 6 steps) to 90 s (66 atoms, 32 k-points, 7 steps) on 16 vCPUs (AMD EPYC), summing to 9.4 min.", "r²SCAN single point, 15 runs: from 11 s (44 atoms, 6 k-points, cell with vacuum) to 2.5 min (66 atoms, 84 k-points, cell with vacuum) on 16 vCPUs, summing to 11 min.", "r²SCAN single point, 5 runs: from 13 s (22 atoms, 60 k-points) to 22 s (44 atoms, 6 k-points, cell with vacuum) on 4 vCPUs, summing to 90 s.", "r²SCAN single point with band energies, 5 runs (66 atoms, cell with vacuum): from 54 s (15 k-points, bands at 22 k-points) to 2.4 min (60 k-points, bands at 22 k-points) on 16 vCPUs, summing to 7.8 min.", "r²SCAN single point with band energies, 2 runs (22 atoms, bands at 1 k-point): 10 s (20 k-points) and 10 s (24 k-points) on 4 vCPUs (Intel Xeon).", "HSE06 single point with band energies (22 atoms, 20 k-points, bands at 1 k-point): 13 s on 16 vCPUs (AMD EPYC).", "HSE06 single point, 5 runs (44 atoms, cell with vacuum): from 42 s (6 k-points) to 1.7 min (10 k-points) on 16 vCPUs, summing to 6.0 min.", "Together these used 14 vCPU-hours.", "These runs were for 5 cuts of its faces together."]}}